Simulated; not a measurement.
{"conductor": "Cu (fcc)", "boundary": "Σ61 (954)[-111] symmetric tilt boundary", "disorientation_deg": 52.7, "series": ["The resistance of grain boundaries in Cu (fcc): symmetric tilt about [-111]", "The resistance of the Σ61 (954)[-111] symmetric tilt boundary in cubic conductors"], "method": "Landauer transmission at zero bias between two semi-infinite perfect crystals, from plane-wave PAW DFT in our DFT code, in r²SCAN, PBEsol and LAK (the meta-GGA of Lebeda, Aschebrock and Kümmel), all on one structure. The junction's potential comes from a slab of 332 atoms, with about 15 Å or more of each crystal, k-points that span 38 Å or more, a Gaussian smearing of 0.1 eV and no search for lower electronic states. Each crystal's potential comes from a bulk run of its own. The plane waves fade out smoothly around 450 eV in r²SCAN, 360 eV in PBEsol and 570 eV in LAK. The conductance per area, G, is averaged over the electrons' energies at 300 K, with the atoms at rest, and is summed over 695 inequivalent k-points in r²SCAN, which the program refined. With G₁ and G₂ the perfect crystals' ballistic conductances, the specific resistance is 1/G − (1/G₁ + 1/G₂)/2, a formula that takes the arriving electrons' directions to be randomised. 1 fΩ m² is 10⁻¹⁵ Ω m². In r²SCAN, PBEsol and LAK we left out the program's second self-consistent run, at 300 K and on refined k-points.", "structure_found_by": "The clean boundary is flat, ordered and at 0 K. 895 trials on interatomic potentials, ranked by the learned potential PET-MAD, proposed its forms. r²SCAN relaxed the best in a periodic bicrystal, whose boundaries are about 12 Å apart, and this is the lowest that ended soundly, or the simplest that ties with it. It was then set between two perfect crystals at r²SCAN's lattice, which were held at the offset of that bicrystal's grains, and r²SCAN relaxed the 24 Å between them again, in a slab with about 7 Å or more of each.", "tests": "On 15 ordered grain boundaries in 11 conductors, 25 Å of each crystal in the slab changed the resistance by at most 0.5%. Relaxing a region about 10 Å thicker around each of those boundaries changed its resistance by at most 2%. As a second code, SIESTA with TBtrans repeated 200 of our smaller ordered boundaries in PBEsol, on the same structures and by the same formula. Of those, 95 had a guest, and 183 were drawn at random. It gave no result on 2 more. Our DFT code's whole resistance differed from SIESTA's by a median 1.3%, and by at most 20%.", "lab_check": "This method missed its lab check. As a share of what measured polycrystals show for each boundary crossed, which is itself uncertain by up to twofold, the median resistance of clean coincidence boundaries was about 90% in Al, 20% in Cu and 20% in Ni. Against less certain measurements it was about 50% in Au and 80% in Mo. Aluminium's coherent twin resisted 9 times as much as in its one measurement, in each of two programs. Earlier studies by this method missed too, as real boundaries in bulk metals resisted more than the calculated ones.", "doubts": ["Some of these results are doubtful; see the notes after them."], "results": {"r²SCAN": {"specific_resistance_fOhm_m2": 0.133, "conductance_per_fOhm_m2": 0.9809, "perfect_crystal's_ballistic_conductance_per_fOhm_m2": 1.13, "percent_of_channels_reflected": 13.1, "program's_estimate_of_the_k_sum's_error_in_the_conductance_percent": 0.4}, "PBEsol": {"specific_resistance_fOhm_m2": 0.133, "conductance_per_fOhm_m2": 0.9826, "perfect_crystal's_ballistic_conductance_per_fOhm_m2": 1.13, "percent_of_channels_reflected": 13.0, "program's_estimate_of_the_k_sum's_error_in_the_conductance_percent": 0.5}, "LAK": {"specific_resistance_fOhm_m2": 0.139, "conductance_per_fOhm_m2": 0.9742, "perfect_crystal's_ballistic_conductance_per_fOhm_m2": 1.13, "percent_of_channels_reflected": 13.5, "program's_estimate_of_the_k_sum's_error_in_the_conductance_percent": 0.4}}, "range_across_methods_as_percent_of_their_mean": 4.8, "resistivity_that_one_such_boundary_across_a_line_every_10_nm_would_add_uOhm_cm": {"r²SCAN": 1.33, "PBEsol": 1.33, "LAK": 1.39}, "the_boundary": {"about": "In r²SCAN, for the clean boundary in the periodic bicrystal. A bond joins atoms within 3.05 Å. An atom is disturbed if its neighbours lie, as a root mean square, over a tenth of the shortest bond from their places in either grain.", "lattice_constants_A": [3.576, 3.576, 3.576], "energy_J_m2": 0.884, "excess_volume_A3_per_A2": 0.22, "repeat's_area_A2": 70.6, "the_boundary's_plane_is": "no mirror or glide plane", "disturbed_atoms_per_nm2": 39.7, "net_bonds_missing_per_nm2": 14.2, "shortest_distances_A": {"bicrystal": {"Cu–Cu": 2.32}, "bulk": {"Cu–Cu": 2.53}}}, "its_electrons": {"method": "r²SCAN", "percent_reflected_at_0.15_eV_below_the_Fermi_level_at_it_and_0.15_eV_above": [12, 13, 14], "least_and_most_Bader_charge_e": {"between_the_crystals": {"Cu": [-0.06, 0.07]}, "in_the_lower_crystal": {"Cu": 0.0}}}, "structure": {"repeat_in_the_plane_A": [[6.1932, 0.0, 0.0], [-2.0644, 11.401, 0.0]], "lower_crystal": {"fills_the_heights_below_A": -0.072, "vectors_A": [[6.1932, 0.0, 0.0], [-2.0644, 11.401, 0.0], [0.0, -2.5232, 0.1619]], "atoms_A": [["Cu", 2.405, 10.144, 5.997]]}, "atoms_between_A": [["Cu", 2.403, 0.891, 0.006], ["Cu", 0.343, 9.77, 0.174], ["Cu", 0.344, 7.249, 0.334], ["Cu", 0.338, 4.724, 0.496], ["Cu", 0.335, 2.2, 0.653], ["Cu", -1.724, 11.075, 0.819], ["Cu", 4.476, 8.554, 0.985], ["Cu", 4.471, 6.033, 1.141], ["Cu", 4.462, 3.508, 1.3], ["Cu", 4.463, 0.981, 1.462], ["Cu", 2.412, 9.86, 1.632], ["Cu", 2.414, 7.341, 1.796], ["Cu", 2.4, 4.819, 1.951], ["Cu", 2.392, 2.292, 2.107], ["Cu", 0.341, 11.169, 2.279], ["Cu", 0.355, 8.65, 2.448], ["Cu", 0.346, 6.131, 2.6], ["Cu", 0.326, 3.6, 2.758], ["Cu", 0.33, 1.072, 2.918], ["Cu", -1.712, 9.95, 3.092], ["Cu", 4.485, 7.433, 3.252], ["Cu", 4.46, 4.913, 3.397], ["Cu", 4.447, 2.38, 3.555], ["Cu", 2.404, 11.252, 3.734], ["Cu", 2.428, 8.737, 3.916], ["Cu", 2.413, 6.224, 4.072], ["Cu", 2.381, 3.696, 4.214], ["Cu", 2.385, 1.168, 4.378], ["Cu", 0.358, 10.05, 4.563], ["Cu", 0.367, 7.539, 4.721], ["Cu", 0.333, 5.017, 4.849], ["Cu", 0.309, 2.471, 5.011], ["Cu", -1.726, 11.339, 5.188], ["Cu", 4.503, 8.825, 5.371], ["Cu", 4.478, 6.32, 5.511], ["Cu", 4.437, 3.793, 5.634], ["Cu", 4.438, 1.247, 5.809], ["Cu", 2.428, 10.122, 6.026], ["Cu", 2.437, 7.629, 6.222], ["Cu", 2.394, 5.108, 6.338], ["Cu", 2.355, 2.569, 6.481], ["Cu", 2.397, 0.042, 6.668], ["Cu", 0.391, 8.943, 6.863], ["Cu", 0.359, 6.437, 6.967], ["Cu", 0.312, 3.906, 7.064], ["Cu", 0.3, 1.323, 7.258], ["Cu", -1.693, 10.197, 7.477], ["Cu", 4.5, 7.716, 7.652], ["Cu", 4.455, 5.206, 7.74], ["Cu", 4.411, 2.663, 7.844], ["Cu", 4.452, 0.093, 8.083], ["Cu", 2.452, 9.033, 8.416], ["Cu", 2.418, 6.519, 8.513], ["Cu", 2.377, 3.989, 8.606], ["Cu", 2.335, 1.431, 8.772], ["Cu", 0.387, 10.331, 9.021], ["Cu", 0.378, 7.835, 9.124], ["Cu", 0.342, 5.325, 9.167], ["Cu", 0.304, 2.793, 9.221], ["Cu", 0.306, 0.141, 9.526], ["Cu", 4.496, 9.093, 9.82], ["Cu", 4.472, 6.582, 9.883], ["Cu", 4.444, 4.059, 9.928], ["Cu", 4.424, 1.519, 10.013], ["Cu", 2.466, 10.458, 10.703], ["Cu", 2.452, 7.906, 10.789], ["Cu", 2.435, 5.383, 10.854], ["Cu", 2.413, 2.855, 10.917], ["Cu", 2.314, 0.277, 11.146], ["Cu", 0.347, 9.188, 11.275], ["Cu", 0.316, 4.177, 11.289], ["Cu", 0.33, 6.673, 11.291], ["Cu", 0.306, 1.702, 11.306], ["Cu", 4.119, 9.077, 12.259], ["Cu", 4.12, 6.621, 12.289], ["Cu", 4.094, 4.14, 12.297], ["Cu", 4.05, 1.616, 12.309], ["Cu", 5.815, 0.01, 12.745], ["Cu", -0.241, 2.865, 13.24], ["Cu", -0.185, 5.381, 13.302], ["Cu", -0.162, 7.899, 13.326], ["Cu", -0.259, 10.397, 13.334], ["Cu", 1.779, 1.483, 13.378], ["Cu", 1.891, 4.053, 13.379], ["Cu", 1.932, 6.612, 13.412], ["Cu", 1.947, 9.185, 13.43], ["Cu", 3.786, 0.163, 14.202], ["Cu", 3.768, 2.758, 14.425], ["Cu", 3.811, 5.296, 14.481], ["Cu", 3.848, 7.795, 14.529], ["Cu", 3.808, 10.217, 14.806], ["Cu", 5.825, 1.326, 15.018], ["Cu", -0.38, 3.988, 15.298], ["Cu", -0.33, 6.536, 15.384], ["Cu", -0.285, 9.046, 15.459], ["Cu", 1.72, 0.136, 15.592], ["Cu", 1.663, 2.659, 15.685], ["Cu", 1.717, 5.199, 15.773], ["Cu", 1.775, 7.724, 15.88], ["Cu", 1.749, 10.201, 16.228], ["Cu", 3.751, 1.337, 16.449], ["Cu", 3.725, 3.888, 16.62], ["Cu", 3.774, 6.404, 16.721], ["Cu", 3.812, 8.88, 16.885], ["Cu", 5.847, -0.004, 17.083], ["Cu", -0.381, 2.531, 17.255], ["Cu", -0.362, 5.106, 17.438], ["Cu", -0.313, 7.634, 17.557], ["Cu", -0.328, 10.143, 17.706], ["Cu", 1.695, 1.265, 17.858], ["Cu", 1.68, 3.785, 17.989], ["Cu", 1.725, 6.305, 18.114], ["Cu", 1.745, 8.81, 18.305], ["Cu", 1.715, 11.339, 18.519], ["Cu", 3.753, 2.47, 18.695], ["Cu", 3.763, 4.999, 18.853], ["Cu", 3.797, 7.505, 18.998], ["Cu", 3.791, 10.021, 19.166], ["Cu", 5.834, 1.149, 19.338], ["Cu", -0.363, 3.679, 19.497], ["Cu", -0.337, 6.216, 19.655], ["Cu", -0.329, 8.737, 19.807], ["Cu", -0.35, 11.259, 19.969], ["Cu", 1.701, 2.382, 20.129], ["Cu", 1.71, 4.902, 20.273], ["Cu", 1.73, 7.418, 20.429], ["Cu", 1.724, 9.939, 20.607], ["Cu", 3.774, 1.066, 20.786], ["Cu", 3.772, 3.592, 20.948], ["Cu", 3.786, 6.113, 21.111], ["Cu", 3.791, 8.632, 21.266], ["Cu", 3.782, 11.156, 21.433], ["Cu", -0.353, 2.281, 21.598], ["Cu", -0.345, 4.808, 21.754], ["Cu", -0.337, 7.333, 21.914], ["Cu", -0.341, 9.856, 22.074], ["Cu", 1.716, 0.978, 22.237], ["Cu", 1.717, 3.502, 22.396], ["Cu", 1.723, 6.022, 22.553], ["Cu", 1.725, 8.543, 22.715], ["Cu", 1.72, 11.066, 22.883], ["Cu", 3.782, 2.191, 23.05], ["Cu", 3.785, 4.713, 23.211], ["Cu", 3.788, 7.237, 23.373], ["Cu", 3.787, 9.759, 23.533], ["Cu", 5.85, 0.882, 23.698]], "upper_crystal": {"fills_the_heights_above_A": 23.776, "vectors_A": [[-6.1932, 0.0, 0.0], [2.0644, -11.401, 0.0], [0.0, 2.5232, 0.1619]], "atoms_A": [["Cu", 1.724, 1.258, 17.868]]}}, "notes_on_the_results": {"doubts": ["Few or none of the search's random starts led straight to this form, so a lower one may well exist."]}, "run_times": ["r²SCAN relaxation between two leads, in our DFT code (232 atoms): 963 s on 32 vCPUs (Intel Xeon).", "r²SCAN transmission in our DFT code (332 atoms): 615 s on one H100.", "PBEsol transmission in our DFT code (332 atoms): 539 s on one H100.", "LAK transmission in our DFT code (332 atoms): 808 s on one H100."]}